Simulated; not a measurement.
{"material": "amorphous SiO₂/largely crystalline HfO₂ with an oxide layer of 50% Sc and 50% Y", "family": "dipole layers between amorphous silica and largely crystalline hafnia", "design": {"dopant": "Y", "codopant": "Sc", "share": 50}, "added_cations_1e14_per_cm2": {"Sc": 3.63, "Y": 3.63}, "method": "Learned potentials made this structure. NEP89 quenched the two films, and PET-MAD relaxed them, and then, with every mass set to 25 u, melted the middle of the stack at 5000 K, held it at 3200 K for 4.5 ps, cooled it to 1400 K in 9 ps and then to 100 K, and relaxed it. r²SCAN at 500 eV (PAW, Γ point, dipole correction) then relaxed it for up to 12 steps, towards 0.12 eV/Å. Atoms tagged 0 stayed where the potentials put them, and those tagged 2 moved as one body. The undoped stacks' and crystalline oxides' values were calculated beforehand in the DFT code, with the same PAW files. A threshold shift is the vacuum step of a blank, which is the same stack with a layer of HfO₂, less this stack's.", "check_against_measurements": "This method missed its check: for six elements, differences between mean shifts were 0.32 V off, where 0.25 was allowed and predicting no change gives 0.44. That supports a large change's direction, and not its size. The other quantities are unchecked. Measured with Sc alone, in other stacks: −0.05 V for a whole film of its oxide, with fixed charge taken out (Adachi et al., ECS Transactions 11(4), 157, 2007). Measured with Y alone, in other stacks: −0.14 V for 0.1 nm of its oxide, and −0.22 V for 0.7 nm (Zheng et al., IEEE Transactions on Electron Devices, 2022).", "limits": "There is no silicon channel, gate metal or fixed charge, and the layer was put at the interface by hand. The potentials have no explicit long-range electrostatics. PET-MAD's energies favour large dipoles more than r²SCAN's do, so it probably exaggerates differences between layers. The slab's free faces can set its gap. The melt's height is fixed by an assumed volume for each oxide, which the added thickness mostly repeats.", "note": "This is one small glass. Its step scatters from glass to glass by 0.6 to 1.2 V, depending on the layer, so only the mean of many is a prediction. A state's shares are as the DFT code divides it among the atoms, and another division would give other shares.", "zero_of_the_shifts": "The blank only adds HfO₂ to HfO₂, which should shift nothing, yet its vacuum step lies 0.26 ± 0.05 V from that of the stack with no layer, for an unknown cause. So the zero of these shifts is unsure by about that much, and those from the blank were mostly more negative than the measured ones.", "threshold_shift_of_all_cells_V": {"mean": -0.287, "standard_error": 0.081, "cells": 128, "mean_from_the_stack_with_no_layer": -0.023}, "r2SCAN": {"vacuum_step_hafnia_less_silica_eV": -0.385, "slab_gap_eV": 3.759, "highest_filled_state_shares": {"O": 0.95, "Si": 0.0, "Hf": 0.05, "Y": 0.0, "Sc": 0.0}, "lowest_empty_state_shares": {"O": 0.31, "Si": 0.01, "Hf": 0.16, "Y": 0.02, "Sc": 0.5}, "threshold_shift_V": -0.642, "largest_force_left_eV_per_angstrom": 0.519, "dopants": {"Sc": {"effective_coordination_number": 4.6, "oxygen_bond_angstrom": 2.037, "share_of_its_oxygens_on_Si": 0.29, "share_of_its_oxygens_on_Hf": 0.64}, "Y": {"effective_coordination_number": 5.26, "oxygen_bond_angstrom": 2.256, "share_of_its_oxygens_on_Si": 0.39, "share_of_its_oxygens_on_Hf": 0.67}}, "Si_O_Si_bridges": 43, "oxygens_on_one_Si": 10, "O_O_bonds": 0}, "structure_from_the_learned_potentials": {"cell_angstrom": [10.5, 10.5, 29.0], "elements": "O Si O Si O O O O O O Si O Si O O O O Si O Si O O O Si O O Si O O O O Si Si Si O O Si O Si O O O O O O O Si Si Si O Si O Si Si O Si O O O O Si O Si Si O O O O O O Si O O Hf O O O O O O O Hf O O Hf O O Hf Hf Hf Hf O O O O O Hf O O O O O Hf O Hf Hf Hf O Hf O Hf Hf O O O Hf O Hf Hf O O O O Hf O O O O O O Hf O O Hf O O Hf O O Hf Hf O O O O Y Sc Sc O Y Y O Sc Sc O Y O O O O O O O O", "tags": "10001100010110110101101110011001111100011100111000100111100001000000010011211212221112221112221121211221212112211211211221221222211222112112221111111111111111111111", "positions_angstrom": [[1.147, 2.953, 10.38], [8.499, 0.38, 6.454], [6.005, 5.307, 8.046], [9.253, 5.872, 6.989], [4.635, 0.398, 16.396], [7.104, 3.717, 9.786], [2.183, 1.842, 8.234], [8.112, 10.235, 7.897], [0.698, 2.908, 6.314], [5.03, 9.078, 11.452], [9.8, 2.844, 7.161], [8.168, 6.834, 10.616], [0.973, 1.755, 9.34], [5.594, 0.103, 7.427], [2.404, 5.198, 10.852], [8.272, 4.676, 12.092], [1.512, 9.627, 7.903], [6.091, 9.182, 12.67], [10.091, 1.973, 8.498], [8.363, 7.901, 9.377], [4.498, 4.145, 9.932], [7.318, 10.379, 5.442], [6.48, 0.823, 9.892], [4.005, 4.975, 11.314], [7.103, 10.384, 12.373], [7.854, 5.862, 6.156], [1.434, 7.113, 6.139], [10.275, 9.567, 12.329], [2.896, 8.378, 9.902], [1.994, 0.681, 5.874], [9.397, 4.352, 7.527], [10.034, 10.116, 10.822], [1.062, 2.996, 13.963], [1.087, 4.36, 11.14], [5.849, 4.778, 11.905], [7.074, 7.926, 12.934], [5.011, 2.874, 6.239], [5.503, 6.865, 5.938], [4.252, 7.87, 5.946], [6.935, 8.741, 9.207], [2.932, 8.489, 12.741], [0.863, 0.384, 10.234], [9.069, 6.907, 8.252], [4.816, 9.271, 5.23], [9.553, 8.91, 9.861], [4.336, 6.619, 11.423], [7.05, 3.845, 11.389], [2.5, 8.381, 8.295], [2.096, 2.129, 6.63], [8.59, 2.023, 6.431], [3.702, 8.11, 11.32], [5.71, 4.23, 5.658], [5.738, 3.947, 8.922], [9.19, 5.944, 11.498], [0.674, 3.993, 12.697], [7.396, 0.978, 11.243], [9.593, 6.581, 12.912], [1.685, 7.072, 7.759], [0.053, 6.23, 6.021], [9.991, 10.393, 6.148], [1.025, 9.971, 6.373], [3.667, 4.245, 12.738], [6.66, 10.376, 8.609], [6.28, 5.552, 6.445], [3.852, 8.416, 7.413], [5.303, 1.534, 5.357], [3.381, 3.003, 6.205], [5.571, 2.79, 7.783], [1.128, 8.597, 5.545], [8.934, 0.824, 10.844], [5.718, 0.02, 5.804], [2.946, 6.941, 5.454], [3.965, 8.026, 19.35], [9.68, 1.386, 16.198], [6.418, 9.238, 21.95], [9.51, 2.424, 17.855], [9.95, 10.42, 17.818], [6.416, 3.991, 21.951], [1.249, 1.188, 16.257], [8.169, 3.665, 23.762], [8.168, 8.916, 23.763], [4.666, 5.105, 22.245], [2.462, 9.308, 15.392], [1.053, 0.041, 20.114], [1.066, 9.643, 16.944], [9.917, 9.239, 21.946], [1.175, 1.222, 23.709], [8.167, 10.354, 22.236], [1.348, 6.32, 16.647], [2.495, 1.369, 19.686], [9.826, 1.118, 19.523], [9.92, 1.264, 21.755], [4.669, 1.222, 23.709], [2.914, 3.992, 21.952], [5.633, 2.754, 18.786], [1.936, 1.714, 13.599], [4.669, 10.352, 22.237], [3.082, 2.601, 18.154], [1.165, 3.662, 23.77], [6.396, 10.174, 18.107], [10.492, 7.077, 15.345], [6.418, 6.515, 21.76], [2.917, 7.768, 23.341], [8.319, 5.238, 20.047], [2.917, 2.516, 23.337], [4.406, 4.055, 17.76], [9.918, 2.518, 23.337], [7.537, 8.348, 15.837], [3.888, 8.084, 14.802], [1.163, 8.916, 23.764], [1.167, 5.103, 22.244], [6.451, 10.069, 16.031], [10.395, 5.052, 17.057], [2.92, 1.269, 21.749], [4.572, 0.324, 19.953], [3.029, 6.343, 19.657], [4.663, 3.663, 23.765], [6.67, 4.341, 19.643], [4.418, 9.537, 18.232], [9.92, 3.988, 21.95], [8.16, 1.226, 23.707], [5.198, 6.346, 14.613], [1.174, 6.475, 23.713], [1.166, 10.355, 22.236], [4.6, 5.028, 20.008], [2.922, 6.518, 21.757], [2.916, 9.243, 21.954], [9.917, 6.514, 21.76], [8.169, 6.474, 23.715], [7.697, 5.674, 14.959], [6.548, 1.102, 19.625], [6.416, 1.265, 21.751], [4.669, 8.912, 23.763], [6.418, 7.766, 23.341], [1.423, 7.858, 17.839], [8.197, 0.048, 20.127], [9.918, 7.771, 23.339], [1.296, 5.405, 20.052], [10.349, 9.924, 15.161], [6.415, 2.517, 23.335], [8.169, 5.104, 22.242], [4.668, 6.472, 23.719], [2.641, 10.493, 18.053], [4.3, 3.433, 15.901], [3.029, 5.532, 17.749], [10.131, 4.31, 19.115], [3.137, 1.66, 16.363], [6.669, 6.034, 13.284], [7.91, 2.654, 19.824], [9.738, 5.074, 14.769], [1.478, 10.13, 13.579], [7.821, 0.856, 15.644], [6.492, 6.666, 16.291], [3.575, 4.77, 14.552], [10.062, 2.732, 14.634], [9.114, 8.364, 14.208], [2.699, 6.52, 15.119], [5.376, 9.461, 14.116], [0.862, 2.538, 19.742], [1.71, 4.054, 15.02], [7.06, 2.362, 11.984], [10.366, 5.308, 10.62], [4.946, 8.217, 16.591], [6.207, 5.227, 17.793]]}, "structure_after_r2SCAN": {"cell_angstrom": [10.5, 10.5, 29.0], "elements": "O Si O Si O O O O O O Si O Si O O O O Si O Si O O O Si O O Si O O O O Si Si Si O O Si O Si O O O O O O O Si Si Si O Si O Si Si O Si O O O O Si O Si Si O O O O O O Si O O Hf O O O O O O O Hf O O Hf O O Hf Hf Hf Hf O O O O O Hf O O O O O Hf O Hf Hf Hf O Hf O Hf Hf O O O Hf O Hf Hf O O O O Hf O O O O O O Hf O O Hf O O Hf O O Hf Hf O O O O Y Sc Sc O Y Y O Sc Sc O Y O O O O O O O O", "tags": "10001100010110110101101110011001111100011100111000100111100001000000010011211212221112221112221121211221212112211211211221221222211222112112221111111111111111111111", "positions_angstrom": [[1.119, 2.985, 10.353], [8.499, 0.38, 6.454], [6.005, 5.307, 8.046], [9.253, 5.872, 6.989], [4.362, 0.511, 16.02], [7.079, 3.686, 9.797], [2.183, 1.842, 8.234], [8.112, 10.235, 7.897], [0.698, 2.908, 6.314], [4.916, 9.087, 11.315], [9.8, 2.844, 7.161], [8.043, 6.776, 10.526], [0.97, 1.758, 9.342], [5.594, 0.103, 7.427], [2.338, 5.28, 10.706], [8.238, 4.672, 12.066], [1.512, 9.627, 7.903], [5.952, 9.186, 12.544], [10.091, 1.973, 8.498], [8.312, 7.893, 9.35], [4.45, 4.171, 9.848], [7.318, 10.379, 5.442], [6.463, 0.829, 9.882], [3.91, 4.971, 11.196], [7.007, 10.375, 12.343], [7.854, 5.862, 6.156], [1.434, 7.113, 6.139], [10.216, 9.534, 12.293], [2.816, 8.339, 9.89], [1.994, 0.681, 5.874], [9.397, 4.352, 7.527], [10.012, 10.114, 10.802], [0.961, 2.879, 13.657], [1.039, 4.426, 11.04], [5.786, 4.71, 11.886], [6.933, 7.931, 12.771], [5.011, 2.874, 6.239], [5.503, 6.865, 5.938], [4.252, 7.87, 5.946], [6.892, 8.743, 9.174], [2.842, 8.446, 12.69], [0.824, 0.369, 10.183], [9.069, 6.907, 8.252], [4.816, 9.271, 5.23], [9.487, 8.897, 9.867], [4.297, 6.597, 11.4], [7.016, 3.815, 11.398], [2.5, 8.381, 8.295], [2.096, 2.129, 6.63], [8.59, 2.023, 6.431], [3.62, 8.081, 11.285], [5.71, 4.23, 5.658], [5.738, 3.947, 8.922], [9.116, 5.935, 11.392], [0.683, 4.167, 12.634], [7.372, 0.97, 11.236], [9.541, 6.641, 12.751], [1.685, 7.072, 7.759], [0.053, 6.23, 6.021], [9.991, 10.393, 6.148], [1.025, 9.971, 6.373], [3.552, 4.141, 12.53], [6.66, 10.376, 8.609], [6.28, 5.552, 6.445], [3.852, 8.416, 7.413], [5.303, 1.534, 5.357], [3.381, 3.003, 6.205], [5.571, 2.79, 7.783], [1.128, 8.597, 5.545], [8.907, 0.818, 10.848], [5.718, 0.02, 5.804], [2.946, 6.941, 5.454], [3.837, 8.284, 19.15], [9.524, 1.432, 15.903], [6.215, 9.525, 21.677], [9.448, 2.61, 17.485], [9.765, 10.625, 17.613], [6.213, 4.278, 21.679], [1.191, 1.073, 15.763], [7.966, 3.952, 23.49], [7.965, 9.203, 23.49], [4.463, 5.392, 21.972], [2.155, 8.922, 15.433], [0.838, 0.302, 19.842], [0.89, 9.75, 16.916], [9.714, 9.526, 21.674], [0.972, 1.51, 23.437], [7.964, 10.641, 21.964], [1.254, 6.612, 16.4], [2.298, 1.608, 19.443], [9.607, 1.394, 19.251], [9.717, 1.551, 21.483], [4.466, 1.51, 23.436], [2.711, 4.279, 21.679], [5.347, 3.009, 18.754], [1.489, 1.565, 12.96], [4.465, 10.64, 21.965], [2.846, 2.828, 17.893], [0.962, 3.95, 23.497], [6.172, 10.459, 17.812], [10.317, 7.211, 15.144], [6.214, 6.802, 21.488], [2.714, 8.056, 23.069], [8.161, 5.476, 19.766], [2.713, 2.803, 23.064], [4.2, 4.288, 17.648], [9.714, 2.805, 23.065], [7.345, 8.533, 15.643], [3.725, 8.012, 14.664], [0.96, 9.203, 23.491], [0.964, 5.39, 21.972], [6.246, 10.244, 15.767], [10.497, 5.152, 16.717], [2.716, 1.556, 21.477], [4.378, 0.545, 19.695], [2.758, 6.668, 19.385], [4.46, 3.95, 23.493], [6.495, 4.609, 19.419], [4.232, 9.749, 17.99], [9.717, 4.275, 21.678], [7.957, 1.513, 23.434], [5.079, 6.377, 14.483], [0.97, 6.762, 23.441], [0.963, 10.642, 21.964], [4.376, 5.344, 19.743], [2.719, 6.806, 21.485], [2.712, 9.53, 21.682], [9.714, 6.802, 21.487], [7.966, 6.762, 23.443], [7.628, 5.833, 14.812], [6.347, 1.344, 19.37], [6.212, 1.552, 21.478], [4.465, 9.199, 23.49], [6.215, 8.054, 23.069], [1.226, 7.969, 17.855], [7.995, 0.303, 19.86], [9.714, 8.058, 23.066], [1.078, 5.633, 19.801], [10.08, 9.95, 15.082], [6.212, 2.804, 23.062], [7.966, 5.392, 21.97], [4.464, 6.759, 23.447], [2.45, 10.695, 17.86], [4.375, 3.597, 15.833], [2.887, 5.801, 17.514], [9.977, 4.529, 18.815], [2.964, 1.942, 16.092], [6.558, 6.063, 13.164], [7.773, 2.883, 19.424], [9.645, 5.171, 14.558], [1.32, 10.115, 13.645], [7.633, 1.024, 15.369], [6.362, 6.832, 16.135], [3.557, 4.684, 14.364], [9.974, 2.848, 14.42], [8.924, 8.432, 14.033], [2.526, 6.348, 14.813], [5.171, 9.438, 13.946], [0.668, 2.79, 19.492], [2.0, 3.449, 14.77], [7.05, 2.342, 12.004], [10.274, 5.296, 10.491], [4.796, 8.315, 16.419], [6.057, 5.415, 17.59]]}, "run_times": ["melt and quench of 2 cells with the learned potential PET-MAD, 64 runs (164 atoms): 2,066 to 5,312 s each on 4 vCPUs (AMD EPYC, Intel Xeon).", "r²SCAN relaxation, 128 runs (164 atoms): 88 to 698 s each on 16 vCPUs (AMD EPYC, Intel Xeon).", "HSE06 single point, 4 runs (164 atoms): 453 to 908 s each on 16 vCPUs (AMD EPYC, Intel Xeon)."]}